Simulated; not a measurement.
{"formula": "TaVMo2B4", "space_group": "Amm2", "property": "electric field gradients and quadrupole couplings", "method": {"name": "r²SCAN", "program": "dft", "known_error": "In our tests on 74 crystals, 83 quadrupole couplings of various elements lay typically 10% from the measured ones, and within 25% four times in five, though small ones can be far off."}, "notes": ["The gradients are for atoms at rest. Vzz is the tensor's principal value of largest size. A coupling is the size of eQVzz/h, for the isotope's tabulated quadrupole moment Q (Stone, IAEA, INDC(NDS)-0833, 2021). A site's number counts its element's sites in the structure's order.", "Spin–orbit coupling is left out, which can move the gradients at and beside Ta. In our tests it moved some heavy elements' by next to nothing, and Bi's in Bi₂Se₃ by over half."], "caution": "Some of these results are doubtful; see the notes after them.", "values": {"sites": {"Ta": {"Vzz_1e21_V_per_m2": -3.41, "asymmetry": 0.68, "isotope": "181Ta", "quadrupole_coupling_size_MHz": 261, "highest_NQR_line_MHz": 53.2}, "V": {"Vzz_1e21_V_per_m2": -0.54, "asymmetry": 0.28, "isotope": "51V", "quadrupole_coupling_size_MHz": 0.683, "highest_NQR_line_MHz": 0.145}, "Mo": {"Vzz_1e21_V_per_m2": -2.95, "asymmetry": 0.95, "isotope": "95Mo", "quadrupole_coupling_size_MHz": 1.57, "highest_NQR_line_MHz": 0.418}, "B1": {"Vzz_1e21_V_per_m2": 0.42, "asymmetry": 0.22, "Vzz_axis": "along a", "isotope": "11B", "quadrupole_coupling_size_MHz": 0.409, "highest_NQR_line_MHz": 0.206}, "B2": {"Vzz_1e21_V_per_m2": -0.05, "asymmetry": 0.38, "Vzz_axis": "along b", "isotope": "11B", "quadrupole_coupling_size_MHz": 0.045, "highest_NQR_line_MHz": 0.023}, "B3": {"Vzz_1e21_V_per_m2": 0.32, "asymmetry": 0.28, "Vzz_axis": "at 83° to its shortest bond (to B)", "isotope": "11B", "quadrupole_coupling_size_MHz": 0.312, "highest_NQR_line_MHz": 0.158}}}, "structure": {"cell": {"a": 6.141, "b": 3.167, "c": 8.414}, "sites": [["Ta", "2a", 0, 0, 0], ["V", "2b", 0.5, 0, 0.0018], ["Mo", "4c", 0.2559, 0, 0.2919], ["B", "2a", 0, 0, 0.7075], ["B", "2b", 0.5, 0, 0.7022], ["B", "4c", 0.2571, 0, 0.5836]], "relaxed_in": "r²SCAN", "starting_structure": "a calculated one, made by putting other elements into a structure from the Materials Project or the Crystallography Open Database and relaxing it with the learned potential PET-OMat"}, "ground_state": {"method": "r²SCAN", "program": "dft", "energy_above_hull_meV_per_atom": 12, "magnetic_order": "none"}, "notes_on_the_results": {"notes": ["By Löwdin's projections, B1's p orbital along the axis of Vzz holds 0.80 electrons, and the two across it 0.91 each on average; B2's p orbital along the axis of Vzz holds 0.91 electrons, and the two across it 0.88 each on average; B3's p orbital along the axis of Vzz holds 0.86 electrons, and the two across it 0.90 each on average. These counts move charge from anions to cations, so they compare only between sites with like neighbours, and to about 0.03 electron. In our tests an imbalance of under 0.2 electron followed the gradient poorly.", "At Ta, V and Mo, a coarser mesh of k-points may change the gradient by up to a quarter, or by 0.04 × 10²¹ V/m² where it is small.", "Where the asymmetry is near 1, Vzz's sign and axis say little."]}, "run_times": {"this_property": ["r²SCAN single point with electric field gradients, 2 runs (8 atoms): 15 s (2,240 k-points) and 25 s (4,800 k-points) on 16 vCPUs (AMD EPYC).", "r²SCAN single point (8 atoms, 1,024 k-points): 29 s on 4 vCPUs (AMD EPYC).", "Together these used 13 vCPU-minutes."]}}